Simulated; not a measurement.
{"formula": "Cs2KCeBr6", "space_group": "Fm-3m", "property": "electric field gradients and quadrupole couplings", "method": {"name": "r²SCAN+U (U = 1 eV on Ce)", "program": "dft", "known_error": "In our tests on 74 crystals, none a known magnet or with a U, 83 quadrupole couplings lay typically 10% from the measured ones, but small ones can be far off, and in four salts with nearly degenerate d orbitals Fe's Mössbauer splittings were mostly 1.6 to 3 times too large."}, "notes": ["The gradients are for atoms at rest. Vzz is the tensor's principal value of largest size. A coupling is the size of eQVzz/h, for the isotope's tabulated quadrupole moment Q (Stone, IAEA, INDC(NDS)-0833, 2021).", "Spin–orbit coupling is left out, which can move the gradients at and beside Ce. In our tests it moved some heavy elements' by next to nothing, and Bi's in Bi₂Se₃ by over half.", "The gradients are those of the magnetic state, whose order, uneven filling of the orbitals or slight distortion can give a site a gradient or an asymmetry that the structure's symmetry forbids. Where it makes a site's atoms differ, the largest is given. An NQR line leaves out the hyperfine field of that order, which would split it.", "The remaining notes are on the crystal's structure and ground state.", "In our tests on UO₂, CeO₂ and CeF₃, the gap in r²SCAN+U was about 1 to 3 eV too narrow (against the measured gaps in Chen and Kaltsoyannis, J. Phys. Chem. C 126, 11426, 2022; Lukens et al., Chemical Science, 2023; and Itoh et al., Journal of Luminescence, 2009).", "r²SCAN+U can choose the wrong magnetic order, or give one to a crystal that really has none."], "caution": "The crystal's structure or ground state is in some doubt; see the notes after the results.", "values": {"sites": {"Cs": {"Vzz_1e21_V_per_m2": 0.0}, "K": {"Vzz_1e21_V_per_m2": 0.0}, "Ce": {"Vzz_1e21_V_per_m2": 0.0}, "Br": {"Vzz_1e21_V_per_m2": 3.61, "asymmetry": 0.0, "Vzz_axis": "along ⟨100⟩ (along its bonds to Ce and K)", "isotope": "79Br", "quadrupole_coupling_size_MHz": 26.9, "highest_NQR_line_MHz": 13.5}}}, "structure": {"cell": {"a": 12.003}, "sites": [["Cs", "8c", 0.25, 0.25, 0.25], ["K", "4a", 0, 0, 0], ["Ce", "4b", 0.5, 0.5, 0.5], ["Br", "24e", 0.2591, 0, 0]], "relaxed_in": "r²SCAN+U (U = 1 eV on Ce)", "starting_structure": "a calculated one from the Materials Project"}, "ground_state": {"method": "r²SCAN+U", "program": "dft", "energy_above_hull_meV_per_atom": 27, "magnetic_order": "ferromagnetic", "kind_of_order_is_decided_in_this_method": false}, "notes_on_the_results": {"notes": ["Among the atoms of Br, Vzz lies along 3 different directions.", "By Löwdin's projections, Br's p orbital along the axis of Vzz holds 1.79 electrons, and the two across it 1.87 each on average. These counts move charge from anions to cations, so they compare only between sites with like neighbours, and to about 0.03 electron. In our tests an imbalance of under 0.2 electron followed the gradient poorly.", "The remaining notes are on the crystal's structure and ground state.", "The magnetic order is undecided, since the lowest states are too close to rank with confidence. The spins lie 8.5 Å or more apart and hardly couple, so they would be paramagnetic at all but the lowest temperatures.", "The electrons with a U may settle in several states, and this is the lowest that a search found in this cell."]}, "run_times": {"this_property": ["r²SCAN+U single point with electric field gradients (10 atoms, 128 k-points, spin-polarised): 42 s on 4 vCPUs (Intel Xeon).", "r²SCAN+U single point (10 atoms, 128 k-points, spin-polarised): 46 s on 4 vCPUs (Intel Xeon).", "Together these used 5.9 vCPU-minutes."]}}